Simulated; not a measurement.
{"formula": "NiPS3", "space_group": "C2/m", "property": "relaxed structure and ground state", "method": {"name": "LDA", "program": "dft", "in_general": "The crystal is relaxed with density functional theory in a plane-wave PAW code, using LDA, the local density approximation, with spin. DFT starts from a learned potential's guess (PET-MAD or PET-OMat) where that lies near the starting structure, and from the starting structure too where the guess goes far. A few collinear magnetic orders are tried wherever a moment survives, and the relaxation keeps the starting symmetry unless such an order lowers it. All this is at 0 K, for perfectly ordered crystals, without zero-point energy, spin–orbit coupling, a Hubbard U or long-range dispersion forces.", "caveats": ["The ground state's runs didn't search the filling of the open d or f shell, so a state of lower energy, perhaps with a gap, may have been missed.", "Its PAW files were made for PBE, and in tests two programs' LDA formation energies typically differed by 0.01 eV per atom, and by 0.02 in oxides."]}, "values": {"volume_Å3_per_atom": 16.88, "density_g_per_cm3": 3.66, "formation_energy_eV_per_atom": -0.298, "band_gap_eV": 0.0, "magnetic_order": "antiferromagnetic", "net_spin_moment_μB_per_formula_unit": 0.0, "largest_atomic_spin_moment_μB": 0.78}, "structure": {"cell": {"a": 5.671, "b": 9.836, "c": 6.319, "beta": 106.78}, "sites": [["Ni", "4g", 0, 0.1666, 0], ["P", "4i", 0.4409, 0, 0.8204], ["S", "4i", 0.2242, 0, 0.2402], ["S", "8j", 0.2547, 0.3231, 0.2389]], "relaxed_in": "LDA", "starting_structure": "a calculated one from the Materials Project", "before_relaxation": {"space_group": "C2/m", "cell": {"a": 5.82, "b": 10.084, "c": 6.896, "beta": 106.22}, "sites": [["Ni", "4g", 0, 0.1669, 0], ["P", "4i", 0.4448, 0, 0.8351], ["S", "4i", 0.2305, 0, 0.2293], ["S", "8j", 0.2492, 0.3271, 0.2292]]}}, "notes_on_the_results": {"notes": ["Relaxed NiPS₃: space group C2/m, 10 atoms in the primitive cell, 16.88 Å³ per atom, 3.66 g/cm³", "Neighbours: Ni has 6 S (2 at 2.33 and 4 at 2.34 Å) [NiS₆ octahedron, angles 86 to 98°]. P has 3 S at 2.04 Å and 1 P at 2.17 Å. S1 has 1 P at 2.04 Å and 2 Ni at 2.34 Å. S2 has 1 P at 2.04 Å and 2 Ni at 2.33 and 2.34 Å. The shortest Ni–Ni distance is 3.28 Å.", "The strongest bonds, judged by their lengths, form layers, and the shortest contact between those is P–S at 3.51 Å.", "Formation energy: −0.298 eV per atom, from ferromagnetic fcc Ni (space group Fm-3m), black P (space group Cmce; measured enthalpies usually start from red P or else from white P, which lies higher) and orthorhombic S₈ (space group Fddd).", "Magnetism: antiferromagnetic, with no net moment. Spins are opposed in 1/3 of the Ni–Ni pairs at 3.28 Å. The spins form (010) layers 1.6 to 3.3 Å apart, two up and two down. The moments within atomic spheres, whose radii are about 0.4 of each atom's shortest bond and so grow with it, are Ni ±0.78, S2 ±0.07 μB.", "This is the lowest state found from 19 collinear starts. On the structure relaxed from parallel spins, rougher runs with fewer k-points give the states these energies in meV per Ni, by the share of Ni–Ni pairs that are opposed: this order (1/3 at 3.27 Å and none at 6.27 Å), −31; 1/3 at 3.27 Å and 1/4 at 6.27 Å, −30; 1/3 at 3.27 Å and 3/4 at 6.27 Å, −29; 1/3 at 3.27 Å and all at 6.27 Å, −25; all at 3.27 Å and half at 6.27 Å, −15.7; no moments, 0. With each relaxed and with the full k-points, this state lies 38 meV per Ni below the state without moments.", "Band gap (LDA): none, or under 0.05 eV, as the valence and conduction bands touch or nearly do. They are at most 0.03 eV apart, and the search goes no further. The density of states at the Fermi level, averaged over about 0.1 eV, is 0.03 per eV per atom."]}, "run_times": {"this_calculation": ["LDA single point, 10 runs (10 atoms): from 5 s (200 k-points, light settings) to 16 s (160 k-points, spin-polarised, light settings) on 4 vCPUs (AMD EPYC), summing to 93 s.", "LDA single point, 13 runs (20 atoms, spin-polarised, light settings): from 5 s (80 k-points) to 14 s (120 k-points) on 16 vCPUs, summing to 2.0 min.", "LDA relaxation, 6 runs: from 10 s (10 atoms, 567 k-points, 3 steps) to 51 s (20 atoms, 252 k-points, spin-polarised, 2 steps) on 16 vCPUs, summing to 2.3 min.", "LDA single point with band energies, 3 runs (20 atoms, 252 k-points, spin-polarised): from 16 s (bands at 10 k-points) to 33 s (bands at 230 k-points) on 16 vCPUs, summing to 79 s.", "Together these used 97 vCPU-minutes."]}}